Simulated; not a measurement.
{"formula": "CaZrV2O8", "space_group": "I-4m2", "property": "point defect", "of": {"defect": "Al on Zr's site"}, "method": {"name": "r²SCAN supercell at one k-point, searched from several starting structures in PBEsol, corrected for its size, and set against HSE06's band edges", "program": "VASP 6.6.1, with our DFT code for the band edges and the permittivity, and pydefect 0.10.1 for the correction", "known_error": "Twenty-four acceptors' levels were 0.26 eV from measured ones on average, and mostly too deep, and localised holes were up to 0.8 eV too deep; formation energies were 0.5 eV off for Schottky and Frenkel pairs, nearly all in halides, and a like calculation of neutral oxygen vacancies was 0.8 eV off."}, "notes": ["Charges from +3 to −1 were calculated, in a supercell of 72 atoms whose images lie 9.9 Å apart. There, at one mean-value k-point, away from Γ, VASP relaxed 15 defect structures with PBEsol, and then, with r²SCAN, the best at each charge that the defect held. A relaxation stops, often at its first step in the second functional, once it is predicted to gain under 4 meV more in the first or 8 meV in the second, and that gain is counted. One that runs out of steps may have up to 50 meV left. The size correction (after Kumagai and Oba) uses a static permittivity of 13 to 21 by axis.", "O₂ is taken as no richer than at 1000 K and 1 bar, and all else is at 0 K.", "Only the nearest neighbours are listed, so longer bonds may be left out. In such a compound of V, HSE06's gap may be too wide as well as too narrow, and the levels' depths err with it. The edges' error also passes into the formation energies of charged states, and of those with a shallow or localised carrier.", "The remaining notes are on the crystal's structure and ground state.", "In our tests on thirteen oxides of pentavalent V, the gap in r²SCAN was from 13% narrower than the measured one to 30% wider, and more often wider."], "caution": "Some of these results are doubtful; see the notes after them.", "values": {"host_band_gap_eV": 3.98, "stable_charges": null, "transition_levels": [{"charges": "+2/+1", "above_valence_band_eV": null, "below_conduction_band_eV": null}, {"charges": "+1/0", "above_valence_band_eV": null, "below_conduction_band_eV": null}, {"charges": "0/-1", "above_valence_band_eV": 1.04, "below_conduction_band_eV": 2.94, "kind": "hole localised at the defect"}], "formation_energy_with_fermi_level_at_valence_band_top_eV": {"+2": 2.89, "+1": null, "0": 3.92, "-1": 4.96}, "formation_energy_with_fermi_level_in_mid_gap_eV": 2.97, "growth_for_these_energies": {"favours_the_defect": "most", "chemical_potentials_from_elements_at_0_K_eV": {"Al": -6.73, "Zr": -9.23}, "in_equilibrium_with": ["O₂ gas at 1000 K and 1 bar", "solid Ca₂V₂O₇ from the Materials Project", "solid AlVO₄ from the Materials Project"]}, "unpaired_electrons": {"+2": 1, "+1": 0, "0": 1, "-1": 0}, "capture_of_a_carrier": {"charge_before": 0, "captures": "electron", "zero_phonon_line_eV": 2.94, "relaxation_energy_eV": 1.16, "mean_phonon_energy_meV": 62, "huang_rhys_factor": null, "classical_barrier_to_nonradiative_capture_eV": 0.68, "emission_peak_if_radiative_eV": 1.78, "emission_width_at_300_K_eV": 0.69}}, "structure": {"cell": {"a": 7.011, "c": 6.143}, "sites": [["Ca", "2a", 0, 0, 0], ["Zr", "2c", 0, 0.5, 0.25], ["V", "2b", 0, 0, 0.5], ["V", "2d", 0, 0.5, 0.75], ["O", "8i", 0.1964, 0, 0.6649], ["O", "8i", 0.3219, 0, 0.0612]], "relaxed_in": "r²SCAN", "starting_structure": "a calculated one from the Materials Project"}, "ground_state": {"method": "r²SCAN", "program": "our DFT code", "energy_above_hull_meV_per_atom": 0, "magnetic_order": "none"}, "notes_on_the_results": {"notes": ["Aligned by the mean electrostatic potential, HSE06's valence-band top lies 0.67 eV below r²SCAN's, and its conduction-band bottom 0.45 eV above r²SCAN's, whose gap is 2.86 eV with the supercell's settings. Unless it is said below, a deep level stays put while those edges move, so its depth changes by that edge's shift.", "The charges' crossing (+2/−1) lies 0.69 eV above the valence-band top. At the level (0/−1) the hole is localised on a single O (one with 1 Ca, 1 V and 1 Zr neighbours). Its energy is taken from the orbital that it empties, in the distorted cell with that orbital filled, since r²SCAN would spread it out, and moves with the valence-band top from r²SCAN to HSE06.", "At a charge of −1, it has 5 O at 1.84 to 2.03 Å, where Zr had 8 O at 2.19 to 2.28 Å (of which 3 O are now 2.78 to 3.35 Å away), and lies 0.5 Å off the site, and one O atom has moved 0.9 Å away from the defect's site. At a charge of +2, with one unpaired electron and 82% of the atoms' spin on two O, it has 5 O at 1.77 to 2.00 Å, where Zr had 8 O at 2.19 to 2.28 Å (of which 3 O are now 2.87 to 2.99 Å away), and lies 0.9 Å off the site, and one O atom has moved 1.1 Å towards the defect's site, and two O have formed a bond of 1.34 Å. At a charge of 0 the defect has the localised hole. 53% of its orbital is on one O, with 24% in all on two more O and 6% on one V nearby. The first O's bond to V, of 1.73 Å, lengthens by 0.09 Å, its bond to Zr, of 2.24 Å, lengthens by 0.03 Å, and its bond to Ca, of 2.46 Å, lengthens by 0.14 Å. The O moves 0.22 Å relative to those neighbours. Farther out, two O at 3.24 to 5.30 Å move most, by 1.16 to 1.38 Å.", "At a charge of +1 it or the atoms near it can rearrange, but the best such structure that was found misses being stable by 0.39 eV where it comes nearest: it has 6 O at 1.81 to 2.33 Å, where Zr had 8 O at 2.19 to 2.28 Å (of which 2 O are now 2.70 to 2.82 Å away), and lies 0.5 Å off the site, and one O atom has moved 0.8 Å towards the defect's site, and two O have formed a bond of 1.50 Å.", "At a charge of 0 the defect can capture an electron from the conduction-band bottom, which frees 2.94 eV. The atoms then move, by 11.0 amu^½ Å in mass-weighted distance, and give 1.16 eV to phonons, so the emission peaks at 1.78 eV. Of that relaxation, 0.34 eV is the correction for the cell's size, mostly for the ions' polarisation beyond it. The motion and its forces are only those within the cell. By the forces that set off that motion, the phonons' mean energy is 62 meV, and so the Huang–Rhys factor is 19. That makes the band 0.63 eV wide at half its height in the cold, and 0.69 eV at 300 K. The two states' parabolas cross 0.68 eV up, which is the classical barrier to capture without light. Any error in HSE06's gap passes into these energies. Stiff modes rule the phonons' mean energy, and far softer ones the atoms' motion, so that Huang–Rhys factor can't be trusted. In our tests in GaN, this method's emission peaks were 0.15 to 0.9 eV too low.", "The closed shell at a charge of +1 came out unstable beside a stable open one, from whose structure it wasn't started. So a lower form or spin of it may have been missed, and its energy and levels aren't settled. By this method a hole also traps itself in the perfect crystal, by 0.35 eV, so no more than the rest of its depth binds it to the defect.", "These numbers aren't settled, and are only for information. The charges that came out stable are +2, 0 and −1. With the Fermi level at the valence-band top, the formation energy came out at 3.79 eV at a charge of +1. Counted from the valence-band top, the runs put the level (+2/0) at 0.52 eV."]}, "run_times": {"this_property": ["Our DFT code, r²SCAN single point (12 atoms, 4×4×4 k-mesh): 4 s on 4 vCPUs (AMD EPYC 9R45).", "Our DFT code, HSE06 single point with band energies (12 atoms, 4×4×4 k-mesh, bands at 1 k-point): 28 s on 16 vCPUs (AMD EPYC).", "Our DFT code, r²SCAN single point with band energies (12 atoms, 5×5×5 k-mesh, bands at 4 k-points): 8 s on 4 vCPUs (AMD EPYC).", "Our DFT code, r²SCAN DFPT Γ-point phonons, permittivity and Born charges with their ground state (12 atoms, 5×5×5 k-mesh, further k-points of its own for the field's response): 1.8 min on 4 vCPUs (Intel Xeon Platinum 8488C).", "pydefect, finite-size charge corrections, 31 runs: 2 to 4 s each on 4 vCPUs, summing to 81 s.", "Its runs, timed or not, include those on the perfect crystal, and any on an element, but not those behind its hull of competing phases."]}}